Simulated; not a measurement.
{"formula": "PtCu", "space_group": "R-3m", "property": "Raman spectrum", "method": {"name": "harmonic modes at Γ, from force constants by perturbation theory in r²SCAN", "program": "The DFT code, with our own scripts for the modes and their symmetries", "known_error": "In our tests on 8 metals, half of 23 measured Raman lines were met within 2.1%, but three were 13 to 15% off."}, "notes": ["The k-points can move a metal's low modes far: in our tests a denser mesh raised one by half in one metal, and made a large imaginary one real in another.", "The values leave out spin–orbit coupling."], "caution": "The crystal's structure or ground state is in some doubt; see the notes after the results.", "values": {"lines_allowed_by_symmetry": 0, "strongest_line_cm-1": null, "strongest_line_percent_of_area": null, "strongest_line_efficiency_1e-9_per_cm_per_sr": 0, "total_efficiency_1e-9_per_cm_per_sr": 0, "lines": [], "optical_modes_by_where_symmetry_allows_them": {"infrared": "A2u + Eu"}}, "structure": {"cell": {"a": 2.72, "c": 12.748}, "sites": [["Pt", "3a", 0, 0, 0], ["Cu", "3b", 0, 0, 0.5]], "relaxed_in": "r²SCAN", "starting_structure": "a calculated one from the Materials Project"}, "ground_state": {"method": "r²SCAN", "program": "dft", "energy_above_hull_meV_per_atom": 0, "magnetic_order": "none"}, "notes_on_the_results": {"notes": ["There is no first-order Raman line. Weaker scattering by pairs of phonons isn't calculated.", "A separate calculation of its harmonic spectrum, by frozen waves, found no imaginary mode at its own wavevectors.", "The remaining notes are on the crystal's structure and ground state.", "Learned potentials relaxed some other structures of this formula and put them higher, and DFT didn't calculate them, so one may still be lower."]}, "run_times": {"this_property": ["r²SCAN DFPT Γ-point phonons with their ground state (2 atoms, 8,788 k-points): 69 s on 16 vCPUs (AMD EPYC)."]}}